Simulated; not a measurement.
{"formula": "Ba3La3YTe8", "space_group": "R-3m", "property": "optical response and colour of a metal", "method": {"name": "r²SCAN+rVV10", "program": "dft", "known_error": "In our tests on 21 metals, its reflectance near 633 nm missed the measured one by 4 percentage points in the median, but by 19 to 28 in copper, TiN and AuAl₂, and in an earlier test by 38 in VN."}, "notes": ["The spectrum is that of independent particles, without local fields or spin–orbit coupling. The free electrons' damping isn't calculated, but taken as 0.1 eV. The transitions between bands are smeared by 0.1 eV, and their lifetimes, which would smooth peaks and dips, are left out.", "A reflectance is a flat surface's at normal incidence, and the colour is that of its mirror reflection in daylight. They and ε are means over polarisations. The film is free-standing and has that mean ε, and the sunlight is AM1.5G. The sphere is far smaller than the wavelength, and a value for a range is a mean over photon energy.", "r²SCAN+rVV10 misplaces the f levels of La, so the transitions from or to them are unreliable.", "The lowest plasmon is taken as the first energy at which ε₁ rises through zero with an ε₂ under 2, or under 5 if that zero is sharp. The strongest peak of energy loss can lie far higher."], "structure": {"cell": {"a": 9.25, "c": 23.929}, "sites": [["Ba", "9d", 0.5, 0, 0.5], ["La", "9e", 0.5, 0, 0], ["Y", "3a", 0, 0, 0], ["Te", "6c", 0, 0, 0.2563], ["Te", "18h", 0.1622, 0.8378, 0.074]], "relaxed_in": "r²SCAN+rVV10", "starting_structure": "a calculated one from the Alexandria database"}, "values": {"unscreened_plasma_energy_of_free_electrons_eV": 2.57, "polarisation_of_plasmon_and_onset": "none, as they are those of the mean ε", "lowest_plasmon_eV": 1.05, "interband_onset_eV": null, "width_of_clear_window_above_plasmon_eV": 0.32, "reflectance_percent": {"450 nm": 29, "550 nm": 19, "633 nm": 16, "650 nm": 15}, "permittivity_at_633_nm": {"ε1": 5.3, "ε2": 0.72}, "interband_ε2": {"0.5 eV": 3.2, "0.75 eV": 1.9, "1 eV": 0.74, "1.25 eV": 0.62, "1.5 eV": 1.4, "2 eV": 0.63, "3 eV": 6.3, "5 eV": 8.7}, "colour_CIELAB": {"L*": 51, "a*": 2, "b*": -16, "C*": 16}, "sunlight_absorbed_by_an_opaque_piece_percent": 76, "daylight_through_a_10_nm_film_percent": 86, "width_of_hyperbolic_range_eV": 0.0, "absorption_of_a_small_sphere_in_water_um2_per_um3": {"400 to 700 nm": 3.6, "700 to 1350 nm": 6.8}, "mean_interband_ε2_from_800_to_2500_nm": 1.6}, "ground_state": {"method": "r²SCAN+rVV10", "program": "dft", "energy_above_hull_meV_per_atom": 41, "magnetic_order": "none"}, "notes_on_the_results": {"notes": ["The free electrons' plasma energy is 2.57 eV (2.6 across c and 2.5 along c). With the transitions between bands, the lowest plasmon lies at 1.05 eV, where the mean ε₁ rises through zero and ε₂, with the free electrons' part, is 1.2.", "Up to 8 eV, the mean ε₂ of the transitions between bands has local peaks of 4.6 at 0.6 eV, 1.4 at 1.5 eV, 6.0 at 3.1 eV and 8.8 at 5.4 eV. It is already over 1 at 0.3 eV, the lowest energy that is looked at, so no onset is given. But it falls under 1 higher up. Counting only energies below 5 eV, it stays there longest from 1.69 eV, and that stretch ends at 2.63 eV. It stays under 1 from the plasmon up to 1.37 eV, which is a clear window of 0.32 eV.", "At 633 nm, depending on the polarisation, it reflects 15% across c and 17% along c, a contrast of 2 points.", "Between 0.5 and 5 eV, a small sphere of it in water absorbs with its most prominent peak at 0.88 eV, where its cross-section for each volume is 46 μm² per μm³ and ε is −3.3 + 2.0i for the polarisation that absorbs most. The sphere's plasmon needs ε₁ near −3.5 and a small ε₂.", "From 5.76 eV to 6.23 eV, ε₁ is negative for one polarisation and positive for another. But to count as hyperbolic it has to be larger in size than ε₂ in both, and no such range is 0.05 eV wide. Within that stretch it comes nearest at 5.91 eV, where ε is −0.74 + 7.7i across c and 0.81 + 8.1i along c.", "The remaining notes are on the crystal's structure and ground state.", "The ground state's Fermi level lies about 0.7 eV above a gap of about 1.3 eV, with 2 electrons between them for every 15 atoms."]}, "run_times": {"this_property": ["r²SCAN+rVV10 single point with independent-particle optics (15 atoms, 5×5×5 k-mesh, 313 bands, k·p interpolation between the k-points): 76 s on 16 vCPUs (AMD EPYC)."]}}